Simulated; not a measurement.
{"formula": "BiMnF5", "space_group": "C2/c", "property": "effective masses", "method": {"name": "r²SCAN+U without spin–orbit coupling or phonons, as the bare bands' conductivity masses, averaged over each edge's carriers at 300 K", "program": "The DFT code and BoltzTraP2 26.3.1"}, "notes": ["A carrier's mass is the harmonic mean over directions.", "The distance to the next band is the least at one k-point, among the states within 0.1 eV of the edge.", "Spin–orbit coupling on its heavy atoms can change the masses markedly.", "The moments are held in their order, which a real crystal may have lost at 300 K. Another order, even of nearly the same energy, can halve or double a heavy mass.", "Values are capped at 50 mₑ. A heavier mass is only rough, and the interpolation's noise can make it far too light.", "These masses can depend strongly on the U, and with the same U two codes differed by a quarter in one of our tests. Real carriers in such a crystal may hop as small polarons, which are left out.", "Coordinates of k are in the reciprocal axes of the conventional cell.", "The remaining notes are on the crystal's structure and ground state.", "In our tests on five chlorides and bromides, the gap in r²SCAN with a U was up to 1.5 eV too narrow. We have tested no fluoride, whose gap may be several eV too narrow.", "With spin–orbit coupling a gap in r²SCAN+U is usually too narrow, so it needn't be nearer the real one than the gap without.", "r²SCAN+U can choose the wrong magnetic order, or give one to a crystal that really has none."], "caution": "Some of these results are doubtful; see the notes after them.", "structure": {"cell": {"a": 6.92, "b": 6.984, "c": 7.633, "beta": 95.46}, "sites": [["Bi", "4e", 0, 0.4838, 0.25], ["Mn", "4a", 0, 0, 0], ["F", "4e", 0, 0.8678, 0.25], ["F", "8f", 0.1353, 0.2293, 0.1472], ["F", "8f", 0.1931, 0.4282, 0.505]], "relaxed_in": "r²SCAN+U (U = 1.7 eV on Mn)", "starting_structure": "a calculated one from the Alexandria database"}, "values": {"electron_mass_mₑ": 1.1, "electron_masses_by_direction_mₑ": {"at 3° from c": 0.72, "at 3° from the normal to the bc plane": 1.2, "along b": 1.9}, "electron_density_of_states_mass_mₑ": 1.2, "effective_density_of_conduction_states_at_300_K_per_cm3": 3.5e+19, "conduction_bottom_at": "zone-boundary point k = (0.5, 0.5, 0)", "distance_to_the_next_conduction_band_of_its_spin_eV": 1.49, "hole_mass_mₑ": 7.7, "hole_masses_by_direction_mₑ": {"along b": 3.4, "at 2° from c": 11, "at 2° from the normal to the bc plane": "over 50"}, "hole_density_of_states_mass_mₑ": 14, "effective_density_of_valence_states_at_300_K_per_cm3": 1.3e+21, "valence_top_at": "zone-boundary point k = (0.5, 0.5, −0.5)", "distance_to_the_next_valence_band_of_its_spin_eV": 0.27}, "ground_state": {"method": "r²SCAN+U", "program": "dft", "energy_above_hull_meV_per_atom": 60, "magnetic_order": "antiferromagnetic"}, "notes_on_the_results": {"notes": ["Holes, whose edge lies at the zone-boundary point k = (0.5, 0.5, −0.5): 3.40 mₑ along b, 11.0 at 2° from c and 220 at 2° from the normal to the bc plane, with a harmonic mean of 7.69. Their density-of-states mass, with all bands and valleys, is 14.2 mₑ. At the edge's own wavevector, the next band of its spin lies 0.40 eV lower. Among the states within 0.1 eV of the edge, that vertical distance falls to about 0.27 eV."], "on_the_method": {"known_error": "We have no test on magnets or on bands as narrow as its holes', whose masses depend strongly on the functional and the U, and whose real carriers often hop as small polarons."}}, "run_times": {"this_property": ["r²SCAN+U single point with band energies, 5 runs (14 atoms, 216 k-points, spin-polarised): from 17 s (bands at 148 k-points) to 41 s (bands at 297 k-points) on 16 vCPUs (AMD EPYC), summing to 2.6 min.", "BoltzTraP2, band interpolation and Boltzmann transport (14 atoms, 6 bands, 672 irreducible k-points): 12 s on 4 vCPUs (AMD EPYC).", "Together these used 42 vCPU-minutes."]}}